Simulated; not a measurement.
{"formula": "La2Co5Zn12", "space_group": "R-3m", "property": "magnetic ground state among collinear orders", "method": {"name": "r²SCAN", "program": "dft", "known_error": "On metals of V to Ni other than oxides and halides in our tests, it told rightly whether a magnet has a net moment or is an antiferromagnet in 82 of 96, made strong magnets' net moments 14% too large on average, and gave moments to 13 of 22 that have no magnetic order. Its competing phases and elements may have used any of our builds. Put on one zero, their energies agreed within 0.13 meV per atom in nine of ten, but about one magnetic run in fifty ended in another state."}, "notes": ["The moments are spins alone, and a site's is that within a sphere whose radius is about 0.4 of its atom's shortest bond.", "A label such as Co1 counts that element's sites, in the structure's order.", "Moments that are too large can reverse the polarisation's sign, as they do in iron.", "r²SCAN puts the magnetic metals Cr, Fe and Co too low in energy beside many of their compounds, so one that has been made can seem unstable, most of all where that element is among its competing phases.", "In our tests r²SCAN made most magnetic metals' net moments too large, a few by over half. A weak moment can be several times too large, and even a large one may not be real."], "caution": "Some of these results are doubtful; see the notes after them.", "values": {"magnetic_order": "ferromagnetic", "kind_of_order_is_decided_in_this_method": true, "net_moment_μB_per_formula_unit": 8.53, "magnetisation_T": 0.34, "site_moments_μB": {"Co1": 1.93, "Co2": 1.69}, "spin_polarisation_at_fermi_level_percent": -25, "list_of_orders": [{"order": "parallel spins", "energy_meV_per_magnetic_atom": 0}, {"order": "spins opposed in all of the Co1–Co1 pairs at 2.58 Å, none of the Co1–Co2 pairs at 2.69 Å and all of the Co2–Co2 pairs at 4.99 Å", "energy_meV_per_magnetic_atom": 39}, {"order": "spins opposed in none of the Co1–Co1 pairs at 2.58 Å, 1/3 of the Co1–Co2 pairs at 2.69 Å and 1/3 of the Co2–Co2 pairs at 4.99 Å", "energy_meV_per_magnetic_atom": 39}]}, "structure": {"cell": {"a": 8.848, "c": 12.865}, "sites": [["La", "6c", 0, 0, 0.3337], ["Co", "6c", 0, 0, 0.1003], ["Co", "9d", 0.5, 0, 0.5], ["Zn", "18f", 0.2825, 0, 0], ["Zn", "18h", 0.1621, 0.8379, 0.1814]], "relaxed_in": "r²SCAN", "starting_structure": "a calculated one from the Alexandria database"}, "ground_state": {"method": "r²SCAN", "program": "dft", "energy_above_hull_meV_per_atom": 72}, "notes_on_the_results": {"notes": ["By their coarse meshes of k-points, the list's energies can be several meV off.", "The polarisation is averaged over about 0.1 eV, and is negative since it favours the minority spin.", "The search of magnetic orders also led to another form, with space group C2/m and 15.34 Å³ per atom, which is 3 meV per atom lower. That form is ferromagnetic, with moments of up to 1.92 μB within atomic spheres.", "This is the lowest state, but for one that is told of below, found from 11 collinear starts. The list's distances and energies, per Co, are from rougher runs with fewer k-points, on the structure relaxed from parallel spins. With the two compared states relaxed and with the full k-points, the best other state (spins opposed in none of the Co1–Co1 pairs at 2.58 Å, 1/3 of Co1–Co2 at 2.69 Å and 2/3 of Co2–Co2 at 4.99 Å) lies 16.8 meV per Co higher. The list leaves out further states, from +43 up.", "The best other state, which lay at +43 meV per Co in the rougher runs, has relaxed into a structure that differs from the ground state's by a strain of up to 1.7% and shifts of up to 0.17 Å. A start with parallel spins that is relaxed from there ends in another form, 3 meV per atom below the one whose results are given here. So the difference between the orders holds a change of structure, and isn't only a coupling of the spins."]}}